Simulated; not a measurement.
{"formula": "BaTiO3", "space_group": "Amm2", "property": "point defect", "of": {"defect": "Ti vacancy"}, "method": {"name": "HSE06 supercell at one k-point, with the atoms relaxed from where r²SCAN left them after a search in PBEsol, and corrected for its size, with r²SCAN's changes of energy in a larger supercell of 130 atoms", "program": "VASP 6.6.1, with our DFT code for the band gap and the permittivities, and pydefect 0.10.1 for the correction", "known_error": "This sort of defect wasn't checked systematically, but donors' levels deeper than 0.1 eV were 0.3 eV from measured ones on average, and anion vacancies' 0.5 eV; those tests had no larger supercell and no relaxation in the hybrid."}, "notes": ["Charges from +4 to −4 were calculated, in a supercell of 60 atoms whose images lie 9.8 Å apart. There, at one mean-value k-point, away from Γ, VASP relaxed 73 defect structures with PBEsol, and then, with r²SCAN, the best at each charge that the defect held. A relaxation stops, often at its first step in the second functional, once it is predicted to gain under 4 meV more in the first or 8 meV in the second, and that gain is counted. One that runs out of steps may have up to 50 meV left. The size correction (after Kumagai and Oba) uses a static permittivity taken as 22 to over 200 by axis. In our DFT code's perturbation theory with r²SCAN a polar vibration is imaginary, at 74i cm⁻¹, so the crystal has no static permittivity of its own, and that vibration is taken as real and very soft.", "At a charge of −2 or above, the vacancy's holes can bond the anions around it in many ways. So further starting structures brought those anions together, or moved one towards the empty site. The most promising new structures, if any, were also relaxed in r²SCAN, and count where it finds them clearly lower. A still lower one isn't ruled out.", "Each charge's spin was chosen at a k-point that splits degenerate levels, and in PBEsol unless another came close there, so a higher one may be the true one. Only the nearest neighbours are listed, so longer bonds may be left out.", "In such a compound of Ti, HSE06's gap may be too wide as well as too narrow, and the levels' depths err with it.", "The remaining notes are on the crystal's structure and ground state.", "The gap in r²SCAN is typically 20 to 30% too narrow, by our tests."], "caution": "Some of these results are doubtful; see the notes after them.", "structure": {"cell": {"a": 3.963, "b": 5.716, "c": 5.749}, "sites": [["Ba", "2a", 0, 0, 0], ["Ti", "2b", 0.5, 0, 0.4844], ["O", "2a", 0, 0, 0.5181], ["O", "4e", 0.5, 0.243, 0.2713]], "relaxed_in": "r²SCAN", "starting_structure": "a measured one from the Crystallography Open Database"}, "values": {"host_band_gap_eV": 3.92, "stable_charges": null, "transition_levels": [{"charges": "+4/+1", "above_valence_band_eV": null, "below_conduction_band_eV": null}, {"charges": "+1/-4", "above_valence_band_eV": null, "below_conduction_band_eV": null}]}, "ground_state": {"method": "r²SCAN", "program": "our DFT code", "energy_above_hull_meV_per_atom": 0, "magnetic_order": "none"}, "notes_on_the_results": {"notes": ["By its imaginary polar vibration the perfect crystal would distort at 0 K, and these numbers are for the undistorted form.", "VASP then relaxed the perfect cell and nine of the defect's structures in HSE06, on the same lattice. The perfect cell's atoms moved by up to 0.03 Å, which gained 0.11 eV, and the defect's structures were given the same moves beforehand. The valence-band top is the perfect cell's highest level, moved by r²SCAN's step from its k-point to the true top. The gap of 3.92 eV is HSE06's by our DFT code on r²SCAN's structure, plus the 0.17 eV by which relaxing widened it at the cell's k-point.", "The study in r²SCAN has these doubts. At a charge of +3, but for the move of the valence-band top to HSE06's, holes are bound hardly more deeply than in the perfect crystal, if at all, and may lie on the host. So that charge isn't counted. The closed shell at a charge of +2 came out unstable beside a stable open one, from whose structure it wasn't started. So a lower form or spin of it may have been missed, and its energy and levels aren't settled. The closed shell at a charge of 0 came out unstable beside a stable open one, from whose structure it wasn't started. So a lower form or spin of it may have been missed, and its energy and levels aren't settled. Whether a charge more positive than +2 is stable isn't known, since that turns on an energy that this method can't give. The hybrid started only from its structures, so a level beside a charge of +3, +2 and 0 isn't settled here either.", "With r²SCAN, VASP also relaxed the states that are stable or nearly so in a larger supercell, of 130 atoms whose images lie 12.6 Å apart, and corrected them likewise. That changed their energies by +0.50 eV at +4, +0.40 eV at +3, +0.34 eV at +2, +0.08 eV at +1, +0.01 eV at 0, +0.06 eV at −1, +0.02 eV at −2 and +0.18 eV at −4. HSE06 wasn't run in that cell, and its energies at those charges are given the same changes. A still larger cell might move a level by up to as much again, either way.", "As the Fermi level rises through the gap, the defect's charge seems to go from +4 to +1, then −4. (+4/+1) isn't settled, and came out 0.45 eV above the valence-band top and 3.47 eV below the conduction-band bottom. It takes more than one electron at once (negative U), and there the charge +3 lies 0.16 eV higher and +2 lies 0.02 eV higher. (+1/−4) isn't settled, and came out 1.21 eV above the valence-band top and 2.71 eV below the conduction-band bottom. It takes more than one electron at once (negative U), and there the charge 0 lies 0.05 eV higher, −1 lies 0.09 eV higher, −2 lies 0.88 eV higher and −3 lies 0.34 eV higher.", "Counting from the valence-band top, the study from r²SCAN's energies, in HSE06's gap of 3.75 eV on r²SCAN's structure, has (+4/+3) at 0.24 eV; (+3/+1) at 0.48 eV; (+1/−4) at 1.13 eV. Not all of that study's levels are settled.", "At a charge of −4, its 4 nearest O (at first 1.82 to 2.01 Å away) move about 0.3 Å outwards. At a charge of +1, with one unpaired electron and 94% of the atoms' spin on three O, one O atom nearby moves 1.6 Å, into the empty site, and then has 2 O at 1.33 Å. At a charge of +4, with two unpaired electrons and 85% of the atoms' spin on four O, one O atom nearby moves 1.9 Å, and then has 1 O at 1.33 Å, while 2 other O atoms move 1.6 to 1.7 Å, and 6 atoms have between them formed 3 O–O bonds of 1.33 to 1.40 Å.", "At a charge of +2 it can rearrange, but the best such structure that was found misses being stable by 0.02 eV where it comes nearest: one O atom nearby moves 1.2 Å towards the site, and then has 2 O at 1.39 to 1.48 Å, while one other O atom moves 1.1 Å towards the site, and 4 atoms have between them formed 3 O–O bonds of 1.39 to 1.48 Å.", "The defect's own relaxation in HSE06 gained 0.23 eV at +4, 0.11 eV at +3, 0.16 eV at +2, 0.07 eV at +1, 0.06 eV at 0, 0.09 eV at −1, 0.10 eV at −2, 0.10 eV at −3 and 0.09 eV at −4.", "The following capture's numbers are only for information, and aren't settled, since one of its two states isn't counted as stable. At a charge of +1 the defect can capture an electron from the conduction-band bottom, which frees 2.66 eV. The atoms then move, by 2.4 amu^½ Å in mass-weighted distance, and give 1.30 eV to phonons, so the emission peaks at 1.36 eV. Of that relaxation, 0.41 eV is the correction for the cell's size, mostly for the ions' polarisation beyond it. The motion and its forces are only those within the cell. By the forces that set off that motion, the phonons' mean energy is 99 meV, and so the Huang–Rhys factor is 13. That makes the band 0.85 eV wide at half its height in the cold, and 0.87 eV at 300 K. The two states' parabolas cross 0.35 eV up, which is the classical barrier to capture without light. Any error in HSE06's gap passes into these energies. This capture is at the level (+1/0), 1.25 eV above the valence-band top and 2.66 eV below the conduction-band bottom. That isn't among the levels above, since the state at a charge of 0 misses being stable by 0.05 eV where it comes nearest. In that state, one O atom nearby moves 1.6 Å, into the empty site, and then has 2 O at 1.44 Å."]}, "run_times": {"this_property": ["Our DFT code, r²SCAN single point, 2 runs (5 atoms): 5 s (128 k-points) and 9 s (600 k-points) on 4 vCPUs (AMD EPYC).", "Our DFT code, HSE06 single point with band energies (5 atoms, 128 k-points, bands at 1 k-point): 14 s on 16 vCPUs (AMD EPYC).", "Our DFT code, r²SCAN single point with band energies (5 atoms, 250 k-points, bands at 4 k-points): 5 s on 4 vCPUs (AMD EPYC).", "Our DFT code, r²SCAN DFPT Γ-point phonons, permittivity and Born charges with their ground state (5 atoms, 128 k-points, further k-points of its own for the field's response): 18 s on 4 vCPUs (AMD EPYC).", "pydefect, finite-size charge corrections, 89 runs: 2 to 5 s each on 4 vCPUs, summing to 3.9 min.", "Its runs, timed or not, include those on the perfect crystal, and the semilocal search for the defect's structures."]}}